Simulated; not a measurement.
{"formula": "Ba12Cl5F19", "space_group": "P-62m", "property": "surface energy and band edges", "of": {"face": "(1 1 -2 0)", "terminations": ["Cl2F, with 2 F at 0.08 Å beneath it as cut", "2 F, with 2 Cl at 0.27 Å beneath it as cut"]}, "method": {"name": "r²SCAN on a slab, with HSE06 for the band edges that are marked so", "program": "dft", "known_error": "In our tests on ten faces, ionisation energies were on average 0.4 eV off in HSE06 and 0.8 in r²SCAN, and up to 1.1 and 1.7 too low (MgO), and seven faces' affinities 0.3 and 0.4 eV off on average, and up to 0.9 and 1.2; the surface energy is untested."}, "notes": ["The band edges are the crystal's own, and leave out the face's states in the gap, which either side may hold.", "The cut breaks 7.7 Ba–Cl (3.32 to 3.35 Å) and 7.7 Ba–F (2.51 to 2.71 Å) bonds per nm², for the two new faces together.", "The slab's two sides differ, so its energy and stress are their means, and any pair of numbers is in the order of the terminations.", "The slab is bare and stoichiometric. A learned potential (PET-OMat) chose its cut and starting positions, from which r²SCAN relaxed it, with its middle held. A reconstruction may have been missed.", "The remaining notes are on the crystal's structure and ground state.", "The gap of a halide in r²SCAN is typically 25 to 35% too narrow, by our tests."], "caution": "Some of these results are doubtful; see the notes after them.", "structure": {"cell": {"a": 14.08, "c": 4.266}, "sites": [["Ba", "3f", 0.178, 0, 0], ["Ba", "3f", 0.6267, 0, 0], ["Ba", "6k", 0.1662, 0.4755, 0.5], ["Cl", "2c", "1/3", "2/3", 0], ["Cl", "3g", 0.8113, 0, 0.5], ["F", "1a", 0, 0, 0], ["F", "3f", 0.4386, 0, 0], ["F", "3g", 0.2797, 0, 0.5], ["F", "6j", 0.1823, 0.3759, 0], ["F", "6k", 0.1256, 0.6382, 0.5]], "relaxed_in": "r²SCAN", "starting_structure": "a calculated one from the Materials Project", "slab": {"atoms": 108, "thickness_A": 21.1, "surface_cell": {"a": 4.27, "b": 24.39, "gamma": 90.0}}}, "values": {"mean_surface_energy_J_per_m2": 0.41, "ionisation_energy_eV": [7.54, 7.46], "electron_affinity_eV": [0.98, 0.9], "ionisation_energy_hse06_eV": [8.14, 8.05], "electron_affinity_hse06_eV": [0.69, 0.61], "filled_surface_states_above_valence_top_eV": 0.61, "empty_surface_states_below_conduction_bottom_eV": 0.24, "mean_tensile_surface_stress_averaged_over_directions_N_per_m": 0.8, "outer_atoms_move_out_from_slab_middle_A": [{"F": 0.0, "Cl": -0.13}, {"F": -0.17}]}, "ground_state": {"method": "r²SCAN", "program": "dft", "energy_above_hull_meV_per_atom": 5, "magnetic_order": "none"}, "notes_on_the_results": {"notes": ["The lowest of the face's empty states lies only 1.14 eV under the lower of the two vacuum levels. If it's on that side, it may reach well outside the face.", "The gap is wider than any in our tests, so the band edges may be off by more than in those."]}, "run_times": {"this_property": ["The learned potential PET-OMat, first guess at the structure, which DFT may not use (36 atoms): 8 s on 4 vCPUs (AMD EPYC).", "The learned potential PET-OMat, screening and relaxations of candidate slabs, 4 runs: from 1.8 min (at most 128 atoms, 1 face) to 4.5 min (at most 128 atoms, 7 faces) on 16 vCPUs, summing to 13 min.", "r²SCAN single point, 11 runs (cell with vacuum): from 14 s (72 atoms, 3 k-points) to 3.0 min (180 atoms, 5 k-points) on 16 vCPUs, summing to 11 min.", "r²SCAN single point, 6 runs (36 atoms): from 30 s (3 k-points, cell with vacuum) to 96 s (30 k-points) on 4 vCPUs (Intel Xeon), summing to 6.2 min.", "r²SCAN relaxation in a fixed cell, 8 runs (cell with vacuum): from 28 s (72 atoms, 4 k-points, 4 steps) to 5.7 min (180 atoms, 4 k-points, 7 steps) on 16 vCPUs, summing to 13 min.", "r²SCAN single point with band energies, 4 runs (cell with vacuum): from 92 s (108 atoms, 5 k-points, bands at 15 k-points) to 11 min (180 atoms, 5 k-points, bands at 15 k-points) on 16 vCPUs (AMD EPYC), summing to 16 min.", "r²SCAN single point with band energies (36 atoms, 20 k-points, bands at 1 k-point): 36 s on 4 vCPUs (Intel Xeon).", "HSE06 single point with band energies (36 atoms, 20 k-points, bands at 1 k-point): 60 s on 32 vCPUs (Intel Xeon).", "HSE06 single point, 3 runs (3 k-points, cell with vacuum): from 26 s (36 atoms) to 95 s (72 atoms) on 16 vCPUs (AMD EPYC), summing to 2.6 min.", "Together these used 16 vCPU-hours.", "These runs were for 4 cuts of its faces together."]}}